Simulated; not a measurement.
{"formula": "Li2S", "space_group": "Pnma", "property": "effective masses", "method": {"name": "r²SCAN without spin–orbit coupling or phonons, as the bare bands' conductivity masses, averaged over each edge's carriers at 300 K", "program": "The DFT code and BoltzTraP2 26.3.1", "known_error": "In our tests against HSE06 with spin–orbit coupling, r²SCAN's mean masses were 8% off for the electrons of 12 semiconductors and 13% off for the holes of nine, which were mostly too light."}, "notes": ["A carrier's mass is the harmonic mean over directions.", "The distance to the next band is the least at one k-point, among the states within 0.1 eV of the edge.", "Coordinates of k are in the reciprocal axes of the conventional cell.", "The remaining notes are on the crystal's structure and ground state.", "A real form can lie above another if it is made at high pressure or temperature. DFT can also misrank two forms, as r²SCAN puts rutile above anatase, and hcp Co above bcc.", "The gap in r²SCAN is typically 20 to 30% too narrow, by our tests."], "structure": {"cell": {"a": 6.292, "b": 3.802, "c": 7.223}, "sites": [["Li", "4c", 0.0205, 0.25, 0.1647], ["Li", "4c", 0.1409, 0.25, 0.5724], ["S", "4c", 0.255, 0.25, 0.8907]], "relaxed_in": "r²SCAN", "starting_structure": "a calculated one from the Materials Project"}, "values": {"electron_mass_mₑ": 0.85, "electron_masses_by_direction_mₑ": {"along a": 0.61, "along b": 0.72, "along c": 2.0}, "electron_density_of_states_mass_mₑ": 1.8, "effective_density_of_conduction_states_at_300_K_per_cm3": 5.9e+19, "conduction_bottom_at": "near k = (0, 0.33, 0)", "distance_to_the_next_conduction_band_eV": 0.7, "hole_mass_mₑ": 0.98, "hole_masses_by_direction_mₑ": {"along a": 0.56, "along b": 1.3, "along c": 1.9}, "hole_density_of_states_mass_mₑ": 1.8, "effective_density_of_valence_states_at_300_K_per_cm3": 5.9e+19, "valence_top_at": "Γ", "distance_to_the_next_valence_band_eV": 0.0}, "ground_state": {"method": "r²SCAN", "program": "dft", "energy_above_hull_meV_per_atom": 60, "magnetic_order": "none"}, "notes_on_the_results": {"notes": ["The remaining notes are on the crystal's structure and ground state.", "The crystal lies 60 meV per atom above another structure of this formula, a measured one (COD 1539542) in space group Fm-3m."]}, "run_times": {"this_property": ["r²SCAN single point with band energies, 2 runs (12 atoms, 54 k-points): 5 s (bands at 1 k-point) and 7 s (bands at 69 k-points) on 4 vCPUs (AMD EPYC).", "r²SCAN single point with band energies, 5 runs (12 atoms, 54 k-points): from 6 s (bands at 247 k-points) to 7 s (bands at 320 k-points) on 16 vCPUs (AMD EPYC), summing to 33 s.", "BoltzTraP2, band interpolation and Boltzmann transport (12 atoms, 9 bands, 822 irreducible k-points): 26 s on 4 vCPUs (AMD EPYC).", "Together these used 11 vCPU-minutes."]}}